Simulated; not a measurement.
{"formula": "Fe3(HPO4)4·4H2O", "space_group": "P2_1/c", "property": "a calculation that gave no result", "of": {"calculation": "magnetocrystalline anisotropy", "settings": {"functional": "r2SCAN", "self-consistent": false}}, "method": {"name": "magnetocrystalline anisotropy, for the crystal as relaxed in r²SCAN+U (U = 2.5 eV on Fe)", "program": "dft"}, "notes": ["The remaining notes are on the crystal's structure and ground state.", "In our tests on oxides, the gap in r²SCAN with a U missed measured ones by 0.5 eV on average, and was about as often too wide as too narrow.", "r²SCAN+U can choose the wrong magnetic order, or give one to a crystal that really has none."], "structure": {"cell": {"a": 5.122, "b": 16.539, "c": 9.946, "beta": 119.31}, "sites": [["Fe", "2a", 0, 0, 0], ["Fe", "4e", 0.108, 0.1989, 0.381], ["H", "4e", -0.0131, 0.6161, 0.6712], ["H", "4e", 0.3131, 0.4656, 0.0285], ["H", "4e", 0.13, 0.0482, 0.76], ["H", "4e", 0.4203, 0.5835, 0.4384], ["H", "4e", 0.3198, 0.2042, 0.6915], ["H", "4e", 0.4252, 0.7081, 0.8504], ["P", "4e", 0.2647, 0.6923, 0.5044], ["P", "4e", 0.4656, 0.5745, 0.1841], ["O", "4e", -0.0088, 0.5583, 0.6917], ["O", "4e", 0.0672, 0.7002, 0.5779], ["O", "4e", 0.1273, 0.73, 0.3438], ["O", "4e", 0.212, 0.6356, 0.1236], ["O", "4e", 0.2926, 0.5971, 0.4881], ["O", "4e", 0.3089, 0.0957, 0.3694], ["O", "4e", 0.328, 0.0118, 0.6231], ["O", "4e", 0.375, 0.1857, 0.6154], ["O", "4e", 0.3851, 0.066, 0.1401], ["O", "4e", 0.4223, 0.2256, 0.8909]], "relaxed_in": "r²SCAN+U (U = 2.5 eV on Fe)", "starting_structure": "a measured one from the Crystallography Open Database"}, "ground_state": {"method": "r²SCAN+U", "program": "dft", "energy_above_hull_meV_per_atom": 5, "magnetic_order": "antiferromagnetic"}, "notes_on_the_results": {"notes": ["The anisotropy is not settled, since the spins' response to spin–orbit coupling comes out unstable. An unstable response may be the method's fault, or the calculated collinear order may be no minimum."]}, "run_times": {"this_calculation": ["r²SCAN single point with force-theorem magnetic anisotropy, stopped by an error, 2 runs (156 atoms, 10 k-points, spin-polarised): 30 to 35 min each on 16 vCPUs (Intel Xeon).", "r²SCAN single point with force-theorem magnetic anisotropy, stopped by an error (156 atoms, 10 k-points, spin-polarised): 25 min on 32 vCPUs (Intel Xeon).", "Together these used 31 vCPU-hours."]}}